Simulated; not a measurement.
{"formula": "Hf6PtSb2", "space_group": "P-62m", "property": "Mössbauer parameters", "of": {"nucleus": "121Sb"}, "method": {"name": "r²SCAN", "program": "dft", "known_error": "In our tests its isomer shifts missed 16 measured ones by 0.5 mm/s on average, and its quadrupole couplings missed 83 measured ones of various elements, three of them Sb's, by 10% in the median."}, "notes": ["The parameters are for atoms at rest. Velocities are for the γ ray of 37.13 keV. The coupling is eQVzz, for the ground level's tabulated quadrupole moment Q of −543 mb (Stone, IAEA, INDC(NDS)-0833, 2021).", "The isomer shift is against InSb, from the density at the nucleus by a straight line that is fitted to the measured shifts of 16 sites. In our tests that line put InSb itself at +0.47 mm/s, and not at zero. How well it ranks similar crystals hasn't been tested.", "Spin–orbit coupling is left out, which can move the gradients at and beside Hf, Pt and Sb. In our tests it moved some heavy elements' by next to nothing, and Bi's in Bi₂Se₃ by over half."], "structure": {"cell": {"a": 7.765, "c": 3.648}, "sites": [["Hf", "3f", 0.4027, 0, 0], ["Hf", "3g", 0.7485, 0, 0.5], ["Pt", "1a", 0, 0, 0], ["Sb", "2d", "1/3", "2/3", 0.5]], "relaxed_in": "r²SCAN", "starting_structure": "a calculated one, made by putting other elements into a structure from the Materials Project or the Crystallography Open Database and relaxing it with the learned potential PET-OMat"}, "values": {"sites": {"Sb": {"isomer_shift_mm_per_s": 2.41, "quadrupole_coupling_mm_per_s": 0.38, "Vzz_1e21_V_per_m2": -0.86, "asymmetry": 0, "Vzz_axis": "along c"}}}, "ground_state": {"method": "r²SCAN", "program": "dft", "energy_above_hull_meV_per_atom": 0, "magnetic_order": "none"}, "notes_on_the_results": {"notes": ["By Löwdin's projections, Sb's valence shell holds 1.42 s and 3.68 p electrons, of which the p orbital along the axis of Vzz holds 1.21 electrons, and the two across it 1.23 each on average. These counts move charge from anions to cations, so they compare only between sites with like neighbours, and to about 0.03 electron. In our tests an imbalance of under 0.2 electron followed the gradient poorly. In a few test crystals an s electron was worth about −19 mm/s of shift, and a p electron +1."]}, "run_times": {"this_property": ["r²SCAN single point with electric field gradients (9 atoms, 2,662 k-points): 39 s on 16 vCPUs (AMD EPYC).", "r²SCAN single point with electric field gradients (9 atoms, 1,088 k-points): 54 s on 4 vCPUs (AMD EPYC).", "r²SCAN single point (9 atoms, 686 k-points): 66 s on 4 vCPUs (AMD EPYC).", "Together these used 18 vCPU-minutes."]}}